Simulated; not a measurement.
{"formula": "MnNi2Rh", "space_group": "P4/mmm", "property": "optical response and colour of a metal", "method": {"name": "r²SCAN", "program": "dft", "known_error": "In our tests on 21 metals, its reflectance near 633 nm missed the measured one by 4 percentage points in the median, but by 19 to 28 in copper, TiN and AuAl₂, and in an earlier test by 38 in VN."}, "notes": ["The spectrum is that of independent particles, without local fields or spin–orbit coupling. The free electrons' damping isn't calculated, but taken as 0.1 eV. The transitions between bands are smeared by 0.1 eV, and their lifetimes, which would smooth peaks and dips, are left out.", "A reflectance is a flat surface's at normal incidence, and the colour is that of its mirror reflection in daylight. They and ε are means over polarisations. The film is free-standing and has that mean ε, and the sunlight is AM1.5G. The sphere is far smaller than the wavelength, and a value for a range is a mean over photon energy. The dip is the lowest clear local minimum from 390 to 750 nm, and its place is only rough.", "These are the figures of the magnetic order that is given, and can change much with that order. The plasma energy and colour can be far off if the moments are false.", "The lowest plasmon is taken as the first energy at which ε₁ rises through zero with an ε₂ under 2, or under 5 if that zero is sharp.", "The remaining notes are on the crystal's structure and ground state.", "r²SCAN can give a metal moments that are too large, or that the real one lacks, and can choose the wrong order."], "caution": "The crystal's structure or ground state is in some doubt; see the notes after the results.", "values": {"unscreened_plasma_energy_of_free_electrons_eV": 5.61, "least_unscreened_plasma_energy_over_polarisations_eV": 5.51, "polarisation_of_plasmon_and_onset": "none, as they are those of the mean ε", "lowest_plasmon_eV": null, "interband_onset_eV": null, "reflectance_percent": {"450 nm": 63, "550 nm": 61, "633 nm": 56, "650 nm": 56}, "permittivity_at_633_nm": {"ε1": 0.65, "ε2": 22}, "dip_in_reflectance": {"wavelength_nm": 640, "reflectance_percent": 56}, "interband_ε2": {"0.5 eV": 52, "0.75 eV": 44, "1 eV": 48, "1.25 eV": 37, "1.5 eV": 33, "2 eV": 23, "3 eV": 18, "5 eV": 6.0}, "colour_CIELAB": {"L*": 82, "a*": -4, "b*": -2, "C*": 4}, "sunlight_absorbed_by_an_opaque_piece_percent": 34, "daylight_through_a_10_nm_film_percent": 15, "width_of_hyperbolic_range_eV": 0.0, "absorption_of_a_small_sphere_in_water_um2_per_um3": {"400 to 700 nm": 11, "700 to 1350 nm": 4.1}, "mean_interband_ε2_from_800_to_2500_nm": 42}, "structure": {"cell": {"a": 3.629, "c": 3.682}, "sites": [["Mn", "1a", 0, 0, 0], ["Ni", "2e", 0, 0.5, 0.5], ["Rh", "1c", 0.5, 0.5, 0]], "relaxed_in": "r²SCAN", "starting_structure": "a calculated one from the Alexandria database"}, "ground_state": {"method": "r²SCAN", "program": "dft", "energy_above_hull_meV_per_atom": 42, "magnetic_order": "ferromagnetic", "kind_of_order_is_decided_in_this_method": false}, "notes_on_the_results": {"notes": ["The free electrons' plasma energy is 5.61 eV (5.7 across c and 5.5 along c). The mean ε₁ first rises through zero at 1.94 eV, but with an ε₂ of 22 that is too damped to count as a plasmon. The mean ε has no plasmon up to 24 eV.", "Up to 8 eV, the mean ε₂ of the transitions between bands has a local peak of 30 at 2.2 eV. It is already over 1 at 0.3 eV, the lowest energy that is looked at, so no onset is given.", "At 633 nm, by axis, ε is 4.5 + 23i across c and −7.0 + 21i along c. Depending on the polarisation, it reflects 53% across c and 62% along c, a contrast of 9 points.", "The absorption of a small sphere of it in water has no strong, clear peak between 0.5 and 5 eV, but rises to 89 μm² per μm³ by 5 eV. The sphere's plasmon needs ε₁ near −3.5 and a small ε₂.", "From 1.87 eV to 2.21 eV, ε₁ is negative for one polarisation and positive for another. But to count as hyperbolic it has to be larger in size than ε₂ in both, and no such range is 0.05 eV wide. Within that stretch it comes nearest at 2.00 eV, where ε is 5.4 + 25i across c and −6.1 + 21i along c.", "The remaining notes are on the crystal's structure and ground state.", "The magnetic order is undecided, since the lowest states are too close to rank with confidence."]}, "run_times": {"this_property": ["r²SCAN single point with independent-particle optics (4 atoms, 4,704 k-points, 2,352-point k-mesh for the optics, 75 bands, k·p interpolation between the k-points, spin-polarised): 2.5 min on 4 vCPUs (AMD EPYC)."]}}